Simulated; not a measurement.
{"material": "amorphous SiO₂/largely crystalline HfO₂ with an oxide layer of 75% Sr and 25% Nb", "family": "dipole layers between amorphous silica and largely crystalline hafnia", "design": {"dopant": "Nb", "codopant": "Sr", "share": 75}, "added_cations_1e14_per_cm2": {"Nb": 1.81, "Sr": 5.44}, "method": "Learned potentials made this structure. NEP89 quenched the two films, and PET-MAD relaxed them, and then, with every mass set to 25 u, melted the middle of the stack at 5000 K, held it at 3200 K for 4.5 ps, cooled it to 1400 K in 9 ps and then to 100 K, and relaxed it. r²SCAN at 500 eV (PAW, Γ point, dipole correction) then relaxed it for up to 12 steps, towards 0.12 eV/Å. Atoms tagged 0 stayed where the potentials put them, and those tagged 2 moved as one body. The undoped stacks' and crystalline oxides' values were calculated beforehand in the DFT code, with the same PAW files. A threshold shift is the vacuum step of a blank, which is the same stack with a layer of HfO₂, less this stack's.", "check_against_measurements": "This method missed its check: for six elements, differences between mean shifts were 0.32 V off, where 0.25 was allowed and predicting no change gives 0.44. That supports a large change's direction, and not its size. The other quantities are unchecked. No measured shift was compared for Nb. Measured with Sr alone, in other stacks: the most negative of five caps of unknown dose (Kirsch et al., Applied Physics Letters, 2008), whose shifts were 0.25 to 0.6 V in size (Sivasubramani et al., VLSI Symposium 2007).", "limits": "There is no silicon channel, gate metal or fixed charge, and the layer was put at the interface by hand. The potentials have no explicit long-range electrostatics. PET-MAD's energies favour large dipoles more than r²SCAN's do, so it probably exaggerates differences between layers. The slab's free faces can set its gap. The melt's height is fixed by an assumed volume for each oxide, which the added thickness mostly repeats.", "note": "This is one small glass. Its step scatters from glass to glass by 0.6 to 1.2 V, depending on the layer, so only the mean of many is a prediction. A state's shares are as the DFT code divides it among the atoms, and another division would give other shares.", "zero_of_the_shifts": "The blank only adds HfO₂ to HfO₂, which should shift nothing, yet its vacuum step lies 0.26 ± 0.05 V from that of the stack with no layer, for an unknown cause. So the zero of these shifts is unsure by about that much, and those from the blank were mostly more negative than the measured ones.", "threshold_shift_of_all_cells_V": {"mean": -0.974, "standard_error": 0.083, "cells": 128, "mean_from_the_stack_with_no_layer": -0.709}, "r2SCAN": {"vacuum_step_hafnia_less_silica_eV": 0.137, "slab_gap_eV": 3.541, "highest_filled_state_shares": {"O": 0.94, "Si": 0.01, "Hf": 0.03, "Sr": 0.03, "Nb": 0.0}, "lowest_empty_state_shares": {"O": 0.33, "Si": 0.0, "Hf": 0.06, "Sr": 0.01, "Nb": 0.6}, "threshold_shift_V": -2.081, "largest_force_left_eV_per_angstrom": 1.458, "dopants": {"Nb": {"effective_coordination_number": 4.4, "oxygen_bond_angstrom": 1.925, "share_of_its_oxygens_on_Si": 0.2, "share_of_its_oxygens_on_Hf": 0.6}, "Sr": {"effective_coordination_number": 5.07, "oxygen_bond_angstrom": 2.502, "share_of_its_oxygens_on_Si": 0.58, "share_of_its_oxygens_on_Hf": 0.38}}, "Si_O_Si_bridges": 43, "oxygens_on_one_Si": 10, "O_O_bonds": 0}, "structure_from_the_learned_potentials": {"cell_angstrom": [10.5, 10.5, 29.0], "elements": "O O O O O Si Si O Si Si Si Si O O O O O O Si O O O Si O Si Si O Si Si O O O O O O Si O O O O Si O O O O Si Si Si O O O Si Si Si O O O O O O O Si O O O Si O O Si Si O O Hf Hf O Hf Hf O Hf O O O O O Hf O O O O Hf O O Hf Hf Hf Hf Hf O Hf O O Hf Hf O O O O O O O O Hf O O Hf O Hf O O O O O Hf O O Hf O O O O O Hf O O O O Hf O Hf O O O Hf O O O Sr Sr O Nb O O O O Nb Sr Sr O Sr O O Sr O", "tags": "1110001010101101001111000100110001011100111010110101001111011100011100002121211222111211111221211111222121112222222222212111111221222111211212221111111111111111111", "positions_angstrom": [[7.275, 0.753, 9.602], [1.348, 7.814, 9.628], [10.255, 8.374, 12.364], [3.056, 2.138, 5.131], [9.836, 2.84, 7.424], [6.588, 8.017, 8.381], [9.649, 6.867, 12.059], [6.633, 6.939, 7.176], [2.85, 8.228, 9.227], [5.746, 5.693, 6.688], [6.643, 3.922, 12.529], [9.728, 3.36, 5.869], [9.316, 9.693, 10.24], [8.168, 9.992, 12.59], [7.892, 8.933, 8.226], [9.982, 3.189, 11.873], [4.562, 0.267, 6.298], [6.863, 2.815, 7.364], [6.613, 6.792, 11.364], [8.041, 4.148, 13.36], [7.014, 2.608, 11.578], [6.542, 7.265, 9.8], [1.737, 2.535, 5.965], [1.404, 1.349, 7.041], [3.181, 6.99, 6.544], [0.989, 6.219, 9.827], [0.522, 5.616, 8.373], [4.098, 9.515, 7.165], [9.554, 9.778, 11.831], [1.968, 2.512, 11.483], [2.936, 9.624, 8.317], [5.341, 8.984, 8.054], [10.031, 4.957, 5.995], [0.09, 0.578, 11.995], [1.696, 6.51, 6.143], [0.481, 2.035, 11.272], [3.773, 8.258, 10.515], [3.178, 6.837, 12.793], [3.284, 7.019, 8.179], [5.412, 4.876, 8.05], [4.497, 0.48, 12.793], [0.434, 1.839, 9.569], [6.345, 5.19, 11.49], [1.871, 3.975, 6.733], [5.368, 3.727, 13.445], [6.883, 3.196, 5.769], [9.645, 4.084, 13.22], [0.408, 3.453, 16.114], [3.531, 8.483, 6.042], [3.749, 9.52, 12.765], [0.426, 2.668, 5.009], [3.985, 8.011, 12.139], [5.512, 3.273, 8.164], [0.095, 1.511, 7.996], [10.102, 6.272, 10.645], [8.067, 7.05, 11.996], [2.108, 5.263, 10.432], [0.933, 1.883, 16.382], [6.562, 4.777, 5.64], [3.507, 1.543, 13.445], [5.106, 0.74, 11.272], [8.436, 10.23, 9.012], [9.449, 0.382, 7.899], [4.343, 6.039, 5.964], [8.344, 2.953, 5.161], [6.26, 1.615, 10.575], [5.358, 2.678, 9.63], [5.615, 7.72, 12.226], [0.892, 5.282, 6.835], [4.426, 1.811, 5.922], [4.299, 2.592, 7.345], [5.72, 2.302, 5.074], [7.404, 1.857, 23.561], [0.359, 3.408, 19.912], [2.151, 0.714, 23.98], [0.432, 8.633, 19.749], [3.903, 1.864, 23.561], [5.664, 9.239, 20.234], [7.101, 7.476, 16.507], [2.148, 5.967, 23.988], [0.4, 3.117, 21.982], [9.151, 8.407, 23.93], [7.409, 0.717, 19.228], [4.236, 6.438, 19.205], [3.805, 2.886, 19.826], [5.656, 0.713, 23.984], [5.814, 6.013, 16.648], [2.748, 6.985, 16.871], [0.623, 9.849, 18.099], [7.49, 2.672, 19.927], [5.571, 4.236, 20.35], [0.398, 5.642, 22.174], [3.899, 7.117, 23.558], [3.639, 8.686, 16.102], [9.152, 9.775, 22.452], [5.671, 5.194, 18.488], [7.68, 8.315, 19.763], [7.157, 6.492, 18.99], [8.96, 5.344, 18.335], [3.922, 4.042, 18.122], [9.149, 5.965, 23.991], [0.4, 1.86, 23.561], [5.652, 9.778, 22.456], [1.764, 2.201, 19.144], [5.651, 5.969, 23.988], [2.215, 9.625, 20.352], [7.239, 8.971, 17.907], [2.303, 4.345, 20.368], [7.403, 0.392, 22.163], [5.65, 3.155, 23.936], [9.152, 3.152, 23.944], [2.15, 9.781, 22.452], [2.148, 8.408, 23.924], [0.4, 8.368, 21.971], [7.402, 7.114, 23.56], [0.4, 0.395, 22.166], [9.15, 4.524, 22.469], [7.41, 3.115, 21.982], [5.647, 8.41, 23.93], [9.437, 2.094, 19.501], [3.902, 8.369, 21.972], [8.869, 6.492, 16.716], [2.428, 5.6, 18.259], [1.891, 7.244, 19.447], [1.57, 4.581, 16.268], [2.035, 0.733, 17.768], [9.482, 7.273, 19.3], [7.406, 8.364, 21.974], [3.9, 5.641, 22.175], [4.163, 9.176, 18.093], [3.904, 0.395, 22.168], [5.651, 4.529, 22.466], [2.153, 3.155, 23.936], [3.842, 1.158, 18.636], [5.556, 1.785, 20.058], [3.154, 0.235, 16.166], [0.399, 7.116, 23.558], [8.031, 8.065, 14.77], [3.712, 8.257, 19.83], [9.15, 0.708, 23.982], [9.181, 9.562, 20.366], [7.403, 5.641, 22.174], [2.148, 4.528, 22.465], [3.903, 3.117, 21.979], [5.642, 8.728, 15.443], [5.781, 0.434, 13.778], [1.58, 0.355, 14.251], [4.871, 2.192, 15.439], [2.015, 8.696, 14.995], [5.636, 0.27, 18.65], [9.576, 3.706, 16.966], [10.131, 5.707, 13.148], [9.023, 4.427, 20.361], [0.48, 5.04, 18.668], [7.235, 9.704, 14.316], [8.988, 0.762, 17.502], [3.074, 4.476, 12.748], [6.029, 0.894, 17.008], [2.623, 3.259, 9.359], [8.246, 0.294, 15.251], [0.01, 3.46, 14.44], [0.596, 6.892, 15.482], [7.309, 3.9, 18.323]]}, "structure_after_r2SCAN": {"cell_angstrom": [10.5, 10.5, 29.0], "elements": "O O O O O Si Si O Si Si Si Si O O O O O O Si O O O Si O Si Si O Si Si O O O O O O Si O O O O Si O O O O Si Si Si O O O Si Si Si O O O O O O O Si O O O Si O O Si Si O O Hf Hf O Hf Hf O Hf O O O O O Hf O O O O Hf O O Hf Hf Hf Hf Hf O Hf O O Hf Hf O O O O O O O O Hf O O Hf O Hf O O O O O Hf O O Hf O O O O O Hf O O O O Hf O Hf O O O Hf O O O Sr Sr O Nb O O O O Nb Sr Sr O Sr O O Sr O", "tags": "1110001010101101001111000100110001011100111010110101001111011100011100002121211222111211111221211111222121112222222222212111111221222111211212221111111111111111111", "positions_angstrom": [[7.297, 0.787, 9.474], [1.299, 7.877, 9.551], [10.216, 8.444, 12.333], [3.056, 2.138, 5.131], [9.836, 2.84, 7.424], [6.588, 8.017, 8.381], [9.576, 6.957, 12.026], [6.633, 6.939, 7.176], [2.829, 8.244, 9.232], [5.746, 5.693, 6.688], [6.773, 3.897, 12.4], [9.728, 3.36, 5.869], [9.31, 9.727, 10.248], [8.225, 10.338, 12.556], [7.892, 8.933, 8.226], [9.923, 3.232, 11.666], [4.562, 0.267, 6.298], [6.863, 2.815, 7.364], [6.638, 6.688, 11.311], [8.119, 4.076, 13.328], [7.086, 2.534, 11.532], [6.533, 7.301, 9.805], [1.737, 2.535, 5.965], [1.404, 1.349, 7.041], [3.181, 6.99, 6.544], [0.889, 6.312, 9.818], [0.522, 5.616, 8.373], [4.098, 9.515, 7.165], [9.574, 9.897, 11.836], [1.94, 2.681, 11.463], [2.936, 9.624, 8.317], [5.341, 8.984, 8.054], [10.031, 4.957, 5.995], [0.212, 0.625, 11.923], [1.696, 6.51, 6.143], [0.498, 2.092, 11.203], [3.692, 8.31, 10.565], [2.902, 7.054, 12.896], [3.284, 7.019, 8.179], [5.412, 4.876, 8.05], [4.713, 0.528, 12.717], [0.506, 1.856, 9.523], [6.679, 5.074, 11.241], [1.871, 3.975, 6.733], [5.436, 3.891, 13.245], [6.883, 3.196, 5.769], [9.716, 4.081, 13.068], [0.999, 3.722, 15.636], [3.531, 8.483, 6.042], [4.219, 9.453, 12.874], [0.426, 2.668, 5.009], [3.962, 7.994, 12.168], [5.512, 3.273, 8.164], [0.095, 1.511, 7.996], [9.958, 6.427, 10.554], [7.986, 7.162, 12.063], [2.022, 5.422, 10.493], [1.511, 2.296, 16.313], [6.562, 4.777, 5.64], [3.621, 1.592, 13.161], [5.237, 0.606, 11.152], [8.449, 10.225, 9.0], [9.449, 0.382, 7.899], [4.343, 6.039, 5.964], [8.344, 2.953, 5.161], [6.322, 1.587, 10.508], [5.374, 2.682, 9.631], [5.414, 7.225, 12.183], [0.892, 5.282, 6.835], [4.426, 1.811, 5.922], [4.299, 2.592, 7.345], [5.72, 2.302, 5.074], [8.183, 2.494, 23.142], [1.181, 3.894, 19.472], [2.93, 1.35, 23.561], [1.16, 9.115, 19.396], [4.682, 2.5, 23.141], [6.411, 9.896, 19.74], [7.73, 7.967, 16.243], [2.927, 6.604, 23.569], [1.179, 3.753, 21.563], [9.93, 9.043, 23.511], [8.166, 1.463, 18.561], [5.119, 7.131, 18.769], [4.642, 3.44, 19.437], [6.434, 1.35, 23.565], [6.613, 6.345, 16.184], [3.365, 7.389, 16.534], [1.39, 10.19, 17.728], [8.282, 3.272, 19.521], [6.363, 4.801, 19.937], [1.177, 6.279, 21.754], [4.677, 7.754, 23.139], [4.049, 9.163, 15.722], [9.93, 10.411, 22.032], [6.435, 5.716, 18.044], [8.451, 8.793, 19.394], [7.908, 7.06, 18.471], [9.766, 5.853, 17.844], [4.636, 4.678, 17.785], [9.927, 6.602, 23.572], [1.179, 2.496, 23.142], [6.431, 10.415, 22.036], [2.684, 2.538, 19.071], [6.429, 6.606, 23.568], [2.97, 10.32, 19.882], [7.915, 9.56, 17.617], [3.088, 4.927, 19.968], [8.182, 1.028, 21.744], [6.429, 3.792, 23.516], [9.93, 3.788, 23.524], [2.929, 10.417, 22.033], [2.926, 9.045, 23.505], [1.179, 9.005, 21.552], [8.18, 7.751, 23.141], [1.179, 1.032, 21.746], [9.929, 5.161, 22.05], [8.189, 3.751, 21.563], [6.426, 9.046, 23.511], [10.234, 2.616, 19.152], [4.68, 9.006, 21.553], [9.579, 7.054, 16.311], [3.234, 6.231, 18.115], [2.711, 7.793, 19.325], [2.223, 4.664, 15.144], [2.963, 0.971, 17.715], [10.238, 7.77, 18.948], [8.184, 9.0, 21.555], [4.679, 6.278, 21.756], [4.426, 9.912, 17.754], [4.683, 1.032, 21.749], [6.43, 5.166, 22.046], [2.931, 3.791, 23.516], [4.853, 2.013, 17.846], [6.337, 2.271, 19.724], [3.58, 0.672, 15.831], [1.178, 7.753, 23.138], [8.612, 8.886, 14.703], [4.495, 8.868, 19.48], [9.928, 1.345, 23.562], [9.911, 10.131, 19.918], [8.182, 6.278, 21.755], [2.927, 5.164, 22.045], [4.681, 3.754, 21.559], [6.114, 9.074, 15.357], [5.983, 0.809, 13.688], [1.63, 0.772, 14.212], [4.991, 2.504, 15.271], [2.331, 9.143, 14.808], [6.475, 0.848, 18.139], [10.309, 4.346, 16.523], [10.106, 5.726, 13.001], [9.858, 4.992, 19.922], [1.341, 5.502, 18.149], [7.617, 10.446, 14.427], [9.94, 1.117, 17.15], [3.035, 4.548, 12.879], [6.779, 1.099, 16.332], [2.624, 3.453, 9.4], [8.899, 1.035, 14.933], [0.225, 3.384, 14.128], [1.276, 7.134, 14.915], [8.088, 4.461, 17.925]]}, "run_times": ["melt and quench of 2 cells with the learned potential PET-MAD, 64 runs (163 atoms): 3,030 to 8,620 s each on 4 vCPUs (AMD EPYC, Intel Xeon).", "r²SCAN relaxation, 128 runs (163 atoms): 146 to 1,236 s each on 16 vCPUs (AMD EPYC, Intel Xeon).", "HSE06 single point, 4 runs (163 atoms): 432 to 804 s each on 16 vCPUs (AMD EPYC)."]}